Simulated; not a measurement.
{"formula": "FeCl3", "space_group": "R-3", "property": "magnetocrystalline anisotropy and orbital moments", "method": {"name": "r²SCAN with spin–orbit coupling, in the projected form, by second variation", "program": "dft", "known_error": "On insulators with first-row d³ or high-spin d⁵ ions in our tests, it missed the measured anisotropy by up to 0.35 meV per magnetic atom. On eight of those in the DFT code, second variation missed by up to 0.13 meV, which was half of that crystal's measured value, and gave the wrong sign for one with a tiny anisotropy. r²SCAN has no unique form for spins that can tilt. On 60 random magnets with small cells, in the DFT code but with older PAW data and coarser k-meshes, the spin–orbit part in its multicollinear form, which we trust less, differed from the projected form's by a median of 21%, and had the other sign for 6. In the projected form, second variation came within 10% of self-consistent runs for 56 of the 58 of those that had both."}, "notes": ["The anisotropy is for 0 K, and includes the dipolar energy. We haven't tested the orbital moments against measurements.", "The remaining notes are on the crystal's structure and ground state.", "In our tests on five chlorides and bromides, the gap in r²SCAN with a U was up to 1.5 eV too narrow.", "r²SCAN+U+rVV10 can choose the wrong magnetic order, or give one to a crystal that really has none."], "caution": "Some of these results are doubtful; see the notes after them.", "structure": {"cell": {"a": 6.071, "c": 17.353}, "sites": [["Fe", "6c", 0, 0, 0.1665], ["Cl", "18f", 0.0006, 0.3556, 0.4212]], "relaxed_in": "r²SCAN+U+rVV10 (U = 2.5 eV on Fe)", "starting_structure": "a measured one from the Crystallography Open Database"}, "values": {"anisotropy_constant_MJ_per_m3": -0.16, "anisotropy_energy_meV_per_magnetic_atom": -0.093, "easy_plane_at_right_angles_to": "c", "direction_is_clear_of_the_known_error": false, "orbital_moments_μB": {"spins along c": {"Fe": 0.029, "Cl": 0.005}, "spins along a": {"Fe": 0.029, "Cl": 0.005}}}, "ground_state": {"method": "r²SCAN+U+rVV10", "program": "dft", "energy_above_hull_meV_per_atom": 0, "magnetic_order": "antiferromagnetic"}, "notes_on_the_results": {"notes": ["In the calculated order, spins are parallel out to 3.50 Å, and opposed in all of the Fe–Fe pairs at 5.78 Å and in none at 6.07 Å. The real crystal's pattern can be another.", "Spin–orbit coupling is added to the collinear state by second variation. In r²SCAN the spin moments within atomic spheres are Fe ±3.98, Cl ±0.24 μB. This calculation leaves out the U, so its moments and gap differ from the ground state's. Without spin–orbit coupling, and on a rough k-mesh, the gap is about 1.3 eV.", "The spins come out lying in the plane at right angles to c. Along c they cost 0.093 meV per magnetic atom more, so K = −0.161 MJ/m³. In our tests on insulators semilocal functionals have missed by as much as this K, so which direction is easiest is in some doubt.", "In meV per magnetic atom, the energy along a less that along c is made of +0.036 from spin–orbit coupling in second variation and −0.129 from the dipolar fields between the atoms (without a sample's shape). Half the change in each element's spin–orbit energy is Fe +0.021, Cl +0.014. That splits what two elements cause together equally between them, and would add up to the first part if second order were exact.", "Orbital moments are means over a site's atoms, projected on orthogonalised (Löwdin) atomic orbitals, in second variation, and positive where parallel to the atom's spin.", "The dipolar part is summed over the spin density of the run without spin–orbit coupling. It leaves out each atom's field on itself, taking an atom to be all the points that lie nearest to it.", "In its projected form, r²SCAN sees the spin density only along the direction that is being tested, so a tilt of the spins away from that direction has no exchange field.", "The finest k-mesh has 256 points, with a smearing of 0.05 eV. The directions are compared by their free energies at that smearing. The PAW data and the cutoff, of 561 eV, are the defaults of the DFT code."]}, "run_times": {"this_property": ["r²SCAN single point (16 atoms, 32 k-points, spin-polarised): 9 s on 4 vCPUs (Intel Xeon).", "NumPy and SciPy, dipolar sum over the spin density: 8 s on 4 vCPUs (Intel Xeon).", "r²SCAN single point with force-theorem magnetic anisotropy, continued from the converged state, 2 runs (16 atoms, 32 k-points, spin-polarised): 34 s and 1.7 min (256-point k-mesh for the non-self-consistent bands) on 4 vCPUs (Intel Xeon).", "Together these used 10 vCPU-minutes."]}}